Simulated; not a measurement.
{"film": "amorphous In–Ga–Zn oxide (In:Ga:Zn = 4:1:1)", "defect": "one added H", "method": "Plane-wave PAW DFT in VASP 6.6.1, with the potentials In_d, Ga_d_GW, Zn, O and H, at 450 eV, in a periodic amorphous cell of about 72 metal atoms, made self-consistent at the one k-point (¼, ¼, ¼). Each run begins with a rough one in PBEsol, which in a charged cell gives a BRMIX warning, as it starts from neutral atoms. Every run is a single point at a structure that r²SCAN relaxed in our DFT code, in a cell that a learned potential had quenched. A defect's structure is a minimum from a search about one site. It needn't be the lowest there, nor its charge the stable one. The cell has one defect for about 100 O, and a uniform background cancels any charge. Its O are matched to the perfect film's by the least movement, which also names any vacant site, and a distance from the defect is from the nearest of that site and its H. The O K edge is the absorption of X-rays by one O's 1s electron, in the dipole approximation, as the mean of three polarisations. The cell is made self-consistent, without spin, with a whole 1s electron or half of one taken from that O and from the cell, in the meta-GGA r²SCAN or LAK. With that density held, the empty levels are found at four special k-points. A line's energy is its level, plus the cost in total energy of the whole hole in the same functional, plus one constant for each method, which puts crystalline ZnO's highest peak at 537.6 eV, the median of seven published spectra, which span 1.1 eV. Lines are Gaussians, 1 eV wide at half height, and there are no vibrations or excitations of a second electron. Everything is for 528 to 548 eV. The edge is where the cross-section first reaches 0.25 Mb, the mean energy is weighted by it, and a peak is a maximum that stands out by 3% of the highest. An initial-state shift is the depth of r²SCAN's 1s level with no hole, less the mean in the perfect cell. For that, the levels of the half of the atoms that lie furthest from the defect are aligned with the perfect cell's. The O is the hydroxyl's, or at a vacancy the one within 4 Å whose level the vacancy changes most, up or down. It's compared with the O at the same site of the perfect film. A film's spectrum would be the mean over all its O. The initial-state shifts aren't corrected for the charged defect's periodic images or background. In, Ga and Zn count as bonded to O within 2.65, 2.35 and 2.5 Å, and to H within 2.45, 2.2 and 2.25, and H to O within 1.3.", "film's_making": "The film is modelled by 7 cubic, periodic and stoichiometric cells of 174 atoms, with no surface and no hydrogen of their own. A learned potential cooled each from a melt, at 10 K/ps from 1,900 to 700 K, at no pressure. 1 more of this film's cells was dropped for beginning to crystallise. r²SCAN relaxed the cells to zero pressure, though a cube keeps a shear stress of about 1 GPa, and aged them: it put a vacancy (neutral, and +2) or a proton at each O, or a hydride beside each metal atom, relaxed, undid that and relaxed again, and kept any form that was over 0.04 eV lower with no O–O or metal–metal bond. A wider search can still find lower ones. A sputtered or ALD film isn't made so, and its structure may differ.", "known_errors": "At three sites in r²SCAN with a whole hole, a 3×3×3 mesh in place of the four k-points changed the cross-section by 1% on average, and moved the edge and peaks by at most 0.1 eV, though a faint peak can come or go. No larger cell was tried, and no second code has repeated a spectrum.", "lab_check": "Six measured peaks of crystalline β-Ga₂O₃, In₂O₃ and Mg(OH)₂ were compared with our nearest ones. On the scale that we had fixed beforehand, from the highest peaks of ZnO and MgO, r²SCAN's with a whole hole were 1.0 eV off on average, or 30% of the peaks' spacing, which misses our bar of 15%. That matched different peaks of MgO, so after seeing the spectra we set the scale here on ZnO alone. On it the miss is 0.5 eV (15%) with a whole hole in either functional, which is no fresh test. Half a hole does as well on the oxides, but gives no separate first peak in the hydroxide. The heights weren't checked, and we found no measured spectrum of a film like these or of a defect.", "series": "O K edges: added H atoms in amorphous In–Ga–Zn oxide (In:Ga:Zn = 4:1:1)", "cell": {"name": "cell 7, site 130", "atoms_with_no_defect": "In48 Ga12 Zn12 O102", "side_Å": 13.24, "film's_density_g/cm³": 6.37}, "charge": "+1", "hydrogen_is": "a hydroxyl", "atoms_within_4_Å_of_the_defect_or_described_below,_by_their_numbers_in_this_cell,_xyz_in_Å": "H 174: 0.00 0.00 0.00; O 135: -0.94 -0.07 -0.39; O 130: 1.32 -0.13 0.82; Zn 68: -1.37 1.92 -0.58; Ga 51: -2.10 -1.17 0.78; In 4: 0.97 -2.19 0.89; O 77: -0.50 2.31 1.25; In 17: -1.13 -1.41 -2.16; O 152: 0.68 -2.50 -1.16; In 26: 0.88 1.21 2.45; O 157: -0.93 -2.34 1.55; In 22: 3.06 0.60 -0.18; O 154: 2.65 -0.13 -2.06; O 133: -2.96 -1.75 -0.73; O 171: -0.69 2.84 -2.09; O 145: -2.96 -0.16 2.06; O 162: 2.63 2.53 0.60; O 113: -0.25 0.06 3.70; O 91: -3.07 2.46 0.19; O 132: 0.41 -1.48 -3.68", "O": "atom 135", "is": "a hydroxyl's O", "neighbours_(and_how_many_O_each_metal_has)": "Ga at 1.98 Å (4 O), Zn at 2.05 Å (4 O), In at 2.23 Å (6 O); H at 1.023 Å", "from_the_defect_Å": 1.02, "in_the_perfect_film": "Ga at 1.88 Å (4 O), Zn at 1.98 Å (4 O), In at 2.12 Å (6 O)", "moved_from_there_Å": 0.17, "initial-state_shift_in_r²SCAN_eV": 1.55, "of_which_the_change_from_the_perfect_film_eV": 1.21, "absorption_in_the_perfect_film": {"cross-section_in_Mb_at_every_0.5_eV_from_528_eV": {"r²SCAN, whole hole": "0.00 0.00 0.00 0.00 0.00 0.02 0.06 0.13 0.25 0.42 0.71 0.96 0.97 0.92 0.84 0.76 0.87 1.02 0.94 0.87 0.81 0.64 0.56 0.51 0.45 0.43 0.43 0.43 0.38 0.36 0.35 0.36 0.38 0.35 0.30 0.29 0.34 0.39 0.41 0.37 0.34", "r²SCAN, half a hole": "0.00 0.00 0.00 0.00 0.01 0.04 0.09 0.17 0.27 0.43 0.67 0.80 0.85 0.90 0.85 0.80 0.97 1.16 1.19 1.20 1.05 0.86 0.73 0.63 0.62 0.62 0.61 0.55 0.48 0.44 0.45 0.47 0.45 0.38 0.35 0.37 0.43 0.46 0.43 0.39 0.36", "LAK, whole hole": "0.00 0.00 0.00 0.00 0.00 0.02 0.06 0.14 0.27 0.46 0.75 0.98 0.95 0.89 0.83 0.77 0.87 0.95 0.84 0.81 0.76 0.61 0.54 0.50 0.43 0.41 0.41 0.42 0.38 0.36 0.36 0.37 0.37 0.34 0.29 0.29 0.34 0.39 0.40 0.36 0.33"}, "peaks_in_eV_(and_Mb)": {"r²SCAN, whole hole": "533.7 (0.99), 536.5 (1.02), 546.9 (0.42)", "r²SCAN, half a hole": "534.6 (0.90), 537.3 (1.21), 543.6 (0.47), 546.5 (0.46)", "LAK, whole hole": "533.6 (0.99), 536.4 (0.95), 546.8 (0.41)"}, "edge_eV": {"r²SCAN, whole hole": 532.0, "r²SCAN, half a hole": 531.93, "LAK, whole hole": 531.95}, "mean_energy_eV": {"r²SCAN, whole hole": 538.44, "r²SCAN, half a hole": 538.71, "LAK, whole hole": 538.39}}, "absorption_with_the_defect": {"cross-section_in_Mb_at_every_0.5_eV_from_528_eV": {"r²SCAN, whole hole": "0.00 0.00 0.00 0.00 0.00 0.00 0.00 0.00 0.00 0.02 0.07 0.15 0.29 0.52 0.80 0.89 0.91 0.87 0.85 1.02 1.10 1.02 1.10 1.30 1.27 1.07 0.80 0.58 0.57 0.58 0.52 0.44 0.37 0.34 0.35 0.35 0.34 0.31 0.29 0.32 0.36", "r²SCAN, half a hole": "0.00 0.00 0.00 0.00 0.00 0.00 0.00 0.00 0.02 0.05 0.11 0.18 0.29 0.48 0.61 0.69 0.82 0.81 0.81 0.98 1.05 0.98 0.96 0.95 0.98 1.15 1.22 1.12 1.10 1.05 0.88 0.68 0.54 0.52 0.51 0.46 0.40 0.35 0.37 0.42 0.43", "LAK, whole hole": "0.00 0.00 0.00 0.00 0.00 0.00 0.00 0.00 0.00 0.02 0.06 0.14 0.28 0.52 0.81 0.92 0.93 0.88 0.84 0.98 1.06 0.96 1.07 1.30 1.25 1.03 0.77 0.55 0.52 0.55 0.52 0.46 0.39 0.36 0.35 0.34 0.33 0.31 0.28 0.31 0.35"}, "peaks_in_eV_(and_Mb)": {"r²SCAN, whole hole": "536.0 (0.91), 537.9 (1.11), 539.7 (1.32)", "r²SCAN, half a hole": "536.2 (0.84), 537.9 (1.05), 540.9 (1.23)", "LAK, whole hole": "536.0 (0.93), 537.9 (1.06), 539.6 (1.31)"}, "edge_eV": {"r²SCAN, whole hole": 533.88, "r²SCAN, half a hole": 533.88, "LAK, whole hole": 533.9}, "mean_energy_eV": {"r²SCAN, whole hole": 539.64, "r²SCAN, half a hole": 540.28, "LAK, whole hole": 539.64}}, "change_from_the_perfect_film_eV": {"edge": {"r²SCAN, whole hole": 1.88, "r²SCAN, half a hole": 1.95, "LAK, whole hole": 1.95}, "mean energy": {"r²SCAN, whole hole": 1.2, "r²SCAN, half a hole": 1.58, "LAK, whole hole": 1.24}}, "run_times": ["r²SCAN ground state, with core levels and field gradients, in VASP, 2 runs (174 to 175 atoms): 529 to 789 s each on 16 vCPUs (Intel Xeon).", "r²SCAN single point with a core hole, and its absorption at that density, in VASP, 2 runs (174 to 175 atoms): 1,909 to 3,243 s each on 16 vCPUs (AMD EPYC).", "r²SCAN single point with half a core hole, and its absorption at that density, in VASP, 2 runs (174 to 175 atoms): 2,896 to 2,964 s each on 16 vCPUs (AMD EPYC).", "LAK single point with a core hole, and its absorption at that density, in VASP, 2 runs (174 to 175 atoms): 2,749 to 3,974 s each on 16 vCPUs (Intel Xeon).", "LAK ground state, with core levels and field gradients, in VASP, 2 runs (174 to 175 atoms): 1,001 to 1,015 s each on 16 vCPUs (AMD EPYC)."]}